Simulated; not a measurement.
{"material": "amorphous Zn₀.₉Hf₀.₁O₁.₁ on 4H-SiC", "family": "amorphous insulators on GaN and silicon carbide", "design": {"channel": "4H-SiC", "host": "Zn", "guest": "Hf", "share": 0.1, "nitrogen": 0}, "what": "one cell of amorphous Zn₀.₉Hf₀.₁O₁.₁", "formula": "Hf6Zn58O70", "method": "Quenched from the melt with the learned potential PET-MAD, which also gave the vibrations, and relaxed with its cell in r²SCAN (our DFT code). The gap with vibrations is from one snapshot, so its difference from the gap at rest is noisy. A gap is at Γ. It passes over one filled level for every 20 anions, and up to as many empty ones that are spread over fewer than ten atoms. The optical permittivity is from r²SCAN in VASP.", "check_against_measurements": {"summary": "Barriers for holes were compared with 18 photoemission values from three groups, mostly of simple oxides on GaN. A change of insulator within one group's values was 0.63 eV off, against 1.03 eV for predicting no change, but among the metal oxides alone it was hardly better than predicting no change. Barriers for electrons failed the same check (1.6 eV off, no better than no change), and oxynitrides, the interface's own dipole and the other properties are unchecked.", "properties": {"barrier for holes": {"bar": "missed, with an error in a change of 0.63 eV, where 0.5 was allowed and predicting no change gives 1.03", "least_change_taken_as_resolved": "0.65 eV"}}, "failed": {"barrier for electrons": "an error in a change of 1.63 eV, against a bar of 0.50 and 1.60 for predicting no change"}}, "known_limit": "Against 12 measured cases on GaN and SiC, ten of this method's conduction edges were within about 0.8 eV, as often high as low. MgO's was about 3 eV too low, and that of an oxide of Al and Ti 1.5 eV too high. So a change in the barrier for electrons between insulators was no better than predicting none.", "caveats": ["By our own rule, a cell is partly crystallised if its cations' strongest Bragg peak is over half a perfect crystal's. Glassy ones have 0.15 to 0.4 of it, and some lie between.", "The hybrid's gaps of these glasses can miss those of real films by about 2 eV either way. Silica's is 9.9 eV against a measured 8.9 (Afanas'ev and Stesmans, 2000), and MgO's barriers on GaN are 2.3 eV for holes and 0.1 for electrons, against a measured 1.2 and 2.8 (Supardan and colleagues, 2019)."], "quench_ps": 15.9, "partly_crystallised": false, "density_g_cm3": 6.023, "optical_permittivity_zz": 4.189, "gap_ev": {"r2scan": 1.714, "hse06": 2.912, "dielectric_dependent_pbe0": 3.526, "dielectric_dependent_pbe0_with_vibrations": 3.415}, "cations": {"Hf": {"anions_around": 5.833, "median_bond_angstrom": 2.071}, "Zn": {"anions_around": 4.017, "median_bond_angstrom": 1.982}}, "largest_force_left_ev_angstrom": 0.058, "structure_from_learned_potential": {"lattice_angstrom": [[11.817, 0.0, 0.0], [0.0, 11.817, 0.0], [0.0, 0.0, 11.817]], "sites_fractional": [["O", 0.4858, 0.4247, 0.1062], ["Zn", 0.817, 0.5877, 0.7613], ["O", 0.2507, 0.6837, 0.6907], ["O", 0.0963, 0.377, 0.5276], ["Zn", 0.4623, 0.8939, 0.4375], ["O", 0.6629, 0.08, 0.1443], ["Zn", 0.9918, 0.6868, 0.9725], ["Zn", 0.3, 0.6612, 0.3005], ["Zn", 0.1622, 0.3352, 0.2326], ["O", 0.2107, 0.8899, 0.1824], ["Zn", 0.095, 0.7656, 0.2065], ["O", 0.7897, 0.7199, 0.4071], ["O", 0.4055, 0.6913, 0.171], ["O", 0.0714, 0.8264, 0.3583], ["Zn", 0.003, 0.231, 0.0836], ["O", 0.458, 0.316, 0.3766], ["Zn", 0.7243, 0.6203, 0.0133], ["Zn", 0.1754, 0.3124, 0.6602], ["Zn", 0.0739, 0.2315, 0.4292], ["O", 0.882, 0.9066, 0.7758], ["Zn", 0.3001, 0.4406, 0.842], ["O", 0.7034, 0.3523, 0.2881], ["Hf", 0.5736, 0.8289, 0.6948], ["O", 0.6082, 0.271, 0.9321], ["Zn", 0.9292, 0.2259, 0.7414], ["O", 0.987, 0.0759, 0.1387], ["Zn", 0.5625, 0.5381, 0.8182], ["O", 0.6098, 0.5926, 0.2541], ["Zn", 0.6268, 0.0956, 0.8113], ["O", 0.3466, 0.5164, 0.3523], ["O", 0.9989, 0.8131, 0.083], ["O", 0.1518, 0.6156, 0.2157], ["Zn", 0.3399, 0.8323, 0.1025], ["Zn", 0.557, 0.1765, 0.0612], ["O", 0.9546, 0.599, 0.6601], ["Zn", 0.9549, 0.061, 0.3018], ["Zn", 0.0453, 0.414, 0.9006], ["Zn", 0.6278, 0.9583, 0.0178], ["Zn", 0.3748, 0.99, 0.905], ["O", 0.4231, 0.2046, 0.1445], ["Zn", 0.8505, 0.8602, 0.1346], ["Zn", 0.2596, 0.7133, 0.8635], ["O", 0.2719, 0.0435, 0.7868], ["Zn", 0.6836, 0.0276, 0.2948], ["Zn", 0.4358, 0.5689, 0.0552], ["Zn", 0.7831, 0.8198, 0.8717], ["O", 0.22, 0.2817, 0.3681], ["O", 0.6251, 0.8502, 0.8601], ["O", 0.0781, 0.0563, 0.4154], ["O", 0.8382, 0.9417, 0.2811], ["O", 0.5805, 0.8018, 0.5242], ["Zn", 0.6083, 0.2628, 0.3895], ["O", 0.0133, 0.3564, 0.1916], ["O", 0.4588, 0.053, 0.4919], ["O", 0.2478, 0.0541, 0.0191], ["Zn", 0.0968, 0.9667, 0.067], ["O", 0.8362, 0.2532, 0.0644], ["Zn", 0.3604, 0.3129, 0.0415], ["Zn", 0.8187, 0.0929, 0.0981], ["Zn", 0.3574, 0.1845, 0.4082], ["Zn", 0.8582, 0.3251, 0.2394], ["Zn", 0.6866, 0.6631, 0.5324], ["O", 0.565, 0.6213, 0.9635], ["Zn", 0.7732, 0.6364, 0.2674], ["O", 0.0948, 0.7327, 0.8518], ["O", 0.3302, 0.806, 0.383], ["O", 0.9086, 0.1279, 0.6082], ["O", 0.5959, 0.286, 0.5667], ["Zn", 0.2213, 0.8247, 0.6221], ["O", 0.8757, 0.5157, 0.2872], ["O", 0.9235, 0.217, 0.3546], ["O", 0.2635, 0.4054, 0.1352], ["Zn", 0.9033, 0.7802, 0.638], ["Zn", 0.2491, 0.4234, 0.4563], ["O", 0.5059, 0.671, 0.7292], ["O", 0.489, 0.1528, 0.7197], ["Zn", 0.4853, 0.4845, 0.4408], ["O", 0.9059, 0.363, 0.8298], ["Hf", 0.2098, 0.9328, 0.3705], ["O", 0.1527, 0.4511, 0.7711], ["Zn", 0.7122, 0.8688, 0.4463], ["O", 0.7964, 0.9494, 0.0015], ["O", 0.7066, 0.4637, 0.7804], ["O", 0.5192, 0.8561, 0.0846], ["O", 0.7318, 0.7405, 0.138], ["O", 0.6536, 0.9946, 0.6719], ["O", 0.0508, 0.0182, 0.9056], ["O", 0.8311, 0.376, 0.5377], ["Zn", 0.7673, 0.4576, 0.4041], ["O", 0.6945, 0.1244, 0.4274], ["Zn", 0.9666, 0.4587, 0.578], ["O", 0.7474, 0.7213, 0.6747], ["Zn", 0.198, 0.5424, 0.0711], ["Zn", 0.0035, 0.5223, 0.1863], ["Zn", 0.8871, 0.0374, 0.8878], ["O", 0.0926, 0.2013, 0.7438], ["O", 0.7433, 0.462, 0.0398], ["O", 0.839, 0.6713, 0.9067], ["Hf", 0.1751, 0.1508, 0.8832], ["O", 0.5215, 0.0568, 0.9365], ["O", 0.4285, 0.9059, 0.6914], ["O", 0.3064, 0.2241, 0.5917], ["O", 0.2485, 0.9593, 0.5408], ["O", 0.7891, 0.157, 0.8334], ["Zn", 0.052, 0.8856, 0.8043], ["Zn", 0.3994, 0.3944, 0.2437], ["Hf", 0.3589, 0.0587, 0.6412], ["O", 0.5924, 0.8826, 0.3192], ["Zn", 0.3176, 0.0856, 0.1582], ["O", 0.3041, 0.5731, 0.9476], ["Hf", 0.766, 0.3363, 0.9287], ["Zn", 0.1031, 0.6075, 0.731], ["Zn", 0.0149, 0.9994, 0.5553], ["O", 0.1016, 0.2755, 0.9713], ["O", 0.3495, 0.8264, 0.9356], ["O", 0.6366, 0.5142, 0.4985], ["Zn", 0.6889, 0.4032, 0.6281], ["Zn", 0.5945, 0.1154, 0.5695], ["Zn", 0.9175, 0.8234, 0.3884], ["O", 0.3682, 0.4651, 0.5665], ["Zn", 0.8117, 0.0047, 0.6577], ["O", 0.0386, 0.5355, 0.0187], ["Zn", 0.6355, 0.4456, 0.1674], ["Zn", 0.8289, 0.2098, 0.4877], ["Zn", 0.4424, 0.3234, 0.6228], ["O", 0.3153, 0.2714, 0.8911], ["Hf", 0.5689, 0.7537, 0.2101], ["Zn", 0.4742, 0.2667, 0.8393], ["O", 0.8568, 0.9053, 0.525], ["Zn", 0.3848, 0.5943, 0.6573], ["Zn", 0.5035, 0.7682, 0.9323], ["O", 0.0581, 0.8621, 0.6387], ["O", 0.3044, 0.0595, 0.3125], ["O", 0.4508, 0.4226, 0.7758]]}, "structure_after_r2scan": {"lattice_angstrom": [[11.802, -0.046, -0.137], [-0.046, 11.533, -0.284], [-0.137, -0.284, 12.127]], "sites_fractional": [["O", 0.4866, 0.4193, 0.1063], ["Zn", 0.8116, 0.5894, 0.7563], ["O", 0.2466, 0.686, 0.6989], ["O", 0.098, 0.3825, 0.5323], ["Zn", 0.4636, 0.8915, 0.4391], ["O", 0.6669, 0.0871, 0.1464], ["Zn", 0.9881, 0.6858, 0.97], ["Zn", 0.3046, 0.6596, 0.2978], ["Zn", 0.172, 0.3385, 0.2391], ["O", 0.2147, 0.891, 0.1763], ["Zn", 0.098, 0.7664, 0.1993], ["O", 0.7912, 0.7199, 0.4041], ["O", 0.4083, 0.6908, 0.1709], ["O", 0.069, 0.8305, 0.3477], ["Zn", 0.011, 0.2326, 0.0806], ["O", 0.4607, 0.3128, 0.3732], ["Zn", 0.7247, 0.6208, 0.0093], ["Zn", 0.1706, 0.3105, 0.6608], ["Zn", 0.0739, 0.237, 0.4294], ["O", 0.879, 0.9066, 0.7747], ["Zn", 0.2963, 0.437, 0.8461], ["O", 0.7034, 0.3439, 0.2837], ["Hf", 0.5716, 0.8253, 0.6885], ["O", 0.6089, 0.274, 0.9363], ["Zn", 0.9295, 0.2281, 0.7412], ["O", 0.9909, 0.079, 0.1418], ["Zn", 0.5623, 0.5352, 0.8157], ["O", 0.6129, 0.5921, 0.2505], ["Zn", 0.6233, 0.0884, 0.8138], ["O", 0.3472, 0.5144, 0.3524], ["O", 0.9996, 0.8153, 0.0815], ["O", 0.1539, 0.614, 0.2161], ["Zn", 0.3446, 0.8297, 0.1013], ["Zn", 0.5585, 0.1839, 0.064], ["O", 0.9501, 0.604, 0.66], ["Zn", 0.9612, 0.0624, 0.2999], ["Zn", 0.0449, 0.4175, 0.9003], ["Zn", 0.6281, 0.9619, 0.0198], ["Zn", 0.3715, 0.9938, 0.9131], ["O", 0.4237, 0.2007, 0.1472], ["Zn", 0.8519, 0.8619, 0.1311], ["Zn", 0.2547, 0.7111, 0.8704], ["O", 0.274, 0.0364, 0.7871], ["Zn", 0.6868, 0.0277, 0.2896], ["Zn", 0.4397, 0.5642, 0.0528], ["Zn", 0.7788, 0.8227, 0.8671], ["O", 0.2192, 0.284, 0.3731], ["O", 0.621, 0.8567, 0.8524], ["O", 0.0751, 0.0602, 0.4222], ["O", 0.8404, 0.9437, 0.2781], ["O", 0.5812, 0.799, 0.5201], ["Zn", 0.6104, 0.2588, 0.3889], ["O", 0.0206, 0.3541, 0.1965], ["O", 0.453, 0.0542, 0.497], ["O", 0.2459, 0.06, 0.0191], ["Zn", 0.0989, 0.9668, 0.066], ["O", 0.8431, 0.2531, 0.0579], ["Zn", 0.3559, 0.3017, 0.0433], ["Zn", 0.8226, 0.0959, 0.103], ["Zn", 0.358, 0.1859, 0.4147], ["Zn", 0.8637, 0.3264, 0.2413], ["Zn", 0.6908, 0.6636, 0.523], ["O", 0.5633, 0.6194, 0.9613], ["Zn", 0.7769, 0.635, 0.263], ["O", 0.0908, 0.7318, 0.856], ["O", 0.3281, 0.8084, 0.3828], ["O", 0.9058, 0.131, 0.6084], ["O", 0.5897, 0.284, 0.566], ["Zn", 0.2278, 0.8317, 0.6331], ["O", 0.8773, 0.5112, 0.2858], ["O", 0.9224, 0.2209, 0.356], ["O", 0.2646, 0.4011, 0.1358], ["Zn", 0.9026, 0.7796, 0.6349], ["Zn", 0.2499, 0.4291, 0.4599], ["O", 0.5068, 0.6696, 0.7327], ["O", 0.49, 0.1504, 0.7239], ["Zn", 0.4839, 0.4818, 0.4417], ["O", 0.9036, 0.3661, 0.8302], ["Hf", 0.2082, 0.9354, 0.3746], ["O", 0.1489, 0.4513, 0.7738], ["Zn", 0.7112, 0.8725, 0.4479], ["O", 0.7963, 0.9505, 0.0011], ["O", 0.7043, 0.4614, 0.7757], ["O", 0.527, 0.8529, 0.0831], ["O", 0.736, 0.7379, 0.1388], ["O", 0.6526, 0.9932, 0.6694], ["O", 0.048, 0.0188, 0.909], ["O", 0.8279, 0.378, 0.5325], ["Zn", 0.7658, 0.4562, 0.3997], ["O", 0.6929, 0.1186, 0.4294], ["Zn", 0.9641, 0.4603, 0.5749], ["O", 0.7431, 0.7216, 0.67], ["Zn", 0.1984, 0.5381, 0.0734], ["Zn", 0.005, 0.5216, 0.1863], ["Zn", 0.8848, 0.0402, 0.8914], ["O", 0.0933, 0.1941, 0.7411], ["O", 0.7459, 0.4628, 0.0423], ["O", 0.8339, 0.6725, 0.9031], ["Hf", 0.173, 0.1478, 0.8808], ["O", 0.5213, 0.0589, 0.9395], ["O", 0.4209, 0.8952, 0.6738], ["O", 0.3038, 0.2253, 0.5971], ["O", 0.2391, 0.9628, 0.5419], ["O", 0.786, 0.1555, 0.8331], ["Zn", 0.0481, 0.8837, 0.8038], ["Zn", 0.406, 0.3885, 0.2416], ["Hf", 0.3572, 0.0599, 0.6444], ["O", 0.5942, 0.8845, 0.3217], ["Zn", 0.3131, 0.0822, 0.1635], ["O", 0.3008, 0.5717, 0.9541], ["Hf", 0.7686, 0.3332, 0.9288], ["Zn", 0.0995, 0.6078, 0.7315], ["Zn", 0.022, 0.0045, 0.5622], ["O", 0.0999, 0.2777, 0.9664], ["O", 0.3514, 0.8271, 0.9387], ["O", 0.6373, 0.5105, 0.4932], ["Zn", 0.6892, 0.4047, 0.6228], ["Zn", 0.5948, 0.1138, 0.5706], ["Zn", 0.9172, 0.8291, 0.3862], ["O", 0.3727, 0.4686, 0.5646], ["Zn", 0.8122, 0.0058, 0.6597], ["O", 0.0363, 0.5369, 0.0231], ["Zn", 0.6399, 0.4401, 0.1647], ["Zn", 0.8312, 0.2053, 0.4849], ["Zn", 0.4416, 0.3269, 0.6268], ["O", 0.3152, 0.2693, 0.8924], ["Hf", 0.5729, 0.7538, 0.2074], ["Zn", 0.4748, 0.2679, 0.8433], ["O", 0.8587, 0.9047, 0.5262], ["Zn", 0.3786, 0.5972, 0.6631], ["Zn", 0.5058, 0.7689, 0.9259], ["O", 0.0603, 0.8651, 0.6434], ["O", 0.2982, 0.0625, 0.3141], ["O", 0.4435, 0.4201, 0.7758]]}, "run_times": ["r²SCAN and HSE06 on the channel's crystal in our DFT code (8 atoms): 8 s on 16 vCPUs (Intel Xeon).", "melt, quench and vibrations of the glass with PET-MAD, 6 runs (134 atoms): 1,139 to 3,505 s each on 4 vCPUs (AMD EPYC, Intel Xeon).", "r²SCAN relaxation of the glass in our DFT code, 6 runs (134 atoms): 157 to 312 s each on 16 vCPUs (AMD EPYC, Intel Xeon).", "levels of the glass in our DFT code, once with HSE06 and twice with dielectric-dependent PBE0, 6 runs (134 atoms): 590 to 1,061 s each on 16 vCPUs (AMD EPYC, Intel Xeon).", "melt and quench of the insulator on the channel with PET-MAD, 10 runs (306 atoms): 820 to 2,465 s each on 16 vCPUs (AMD EPYC, Intel Xeon).", "r²SCAN relaxation of the stack in our DFT code, 10 runs (402 atoms): 261 to 783 s each on 16 vCPUs (AMD EPYC, Intel Xeon)."]}